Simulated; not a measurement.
{"formula": "La2YMgO", "space_group": "P4/mmm", "property": "plasma frequency and Fermi velocity", "method": {"name": "r²SCAN+rVV10", "program": "The DFT code and BoltzTraP2 26.3.1", "known_error": "In our tests on 28 metals, its plasma frequencies missed the measured ones by 13% in the median and were mostly too high, most of all in the magnets Fe and FeSn, at 1.7 and 2.6 times the measured."}, "notes": ["BoltzTraP2 interpolated the bands from 165 irreducible k-points. The sums over the Fermi surface are at 300 K, without spin–orbit coupling. The plasma frequency is Drude's, unscreened. All electrons are taken to have one mean free path λ, which isn't calculated. Correlations that make electrons heavier are left out."], "values": {"plasma_frequency_eV": 3.97, "rms_fermi_velocity_1e5_m_per_s": 4.17, "resistivity_times_mean_free_path_1e-16_ohm_m2": 13.8, "lowest_plasma_frequency_eV": 3.93, "highest_plasma_frequency_eV": 3.98, "resistivity_times_mean_free_path_along_best_axis_1e-16_ohm_m2": 13.4, "resistivity_times_mean_free_path_along_worst_axis_1e-16_ohm_m2": 14.6}, "structure": {"cell": {"a": 5.172, "c": 4.721}, "sites": [["La", "2e", 0, 0.5, 0.5], ["Y", "1a", 0, 0, 0], ["Mg", "1c", 0.5, 0.5, 0], ["O", "1b", 0, 0, 0.5]], "relaxed_in": "r²SCAN+rVV10", "starting_structure": "a calculated one from the Alexandria database"}, "ground_state": {"method": "r²SCAN+rVV10", "program": "dft", "energy_above_hull_meV_per_atom": 38, "magnetic_order": "none"}, "notes_on_the_results": {"notes": ["The plasma frequency is 3.98 eV in the ab plane and 3.93 along c, with a root mean square of 3.97. On their own k-mesh, these sums have 0.87 states per eV and atom at the Fermi level.", "The resistivity times λ is 13.4 × 10⁻¹⁶ Ω m² in the ab plane and 14.6 along c, with a harmonic mean of 13.8."]}, "run_times": {"this_property": ["r²SCAN+rVV10 single point with band energies, 2 runs (5 atoms, 360 k-points): 12 s (bands at 70 k-points) and 12 s (bands at 165 k-points) on 4 vCPUs (AMD EPYC).", "r²SCAN+rVV10 single point with band energies (5 atoms, 360 k-points, bands at 320 k-points): 7 s on 16 vCPUs (AMD EPYC).", "BoltzTraP2, band interpolation and Boltzmann transport, 2 runs (5 atoms, 4 bands): 5 s (70 irreducible k-points) and 5 s (165 irreducible k-points) on 4 vCPUs (AMD EPYC).", "Together these used 4.1 vCPU-minutes."]}}